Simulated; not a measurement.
{"formula": "FeNi2", "space_group": "Cmcm", "property": "magnetocrystalline anisotropy and orbital moments", "method": {"name": "r²SCAN with spin–orbit coupling, in the projected form, by second variation, summed by tetrahedra", "program": "dft", "known_error": "On 20 ferromagnetic metals in our tests, given their measured structures and orders, it had the measured easy direction for 16 and the anisotropy constant within a factor of two for 10, but another order can reverse its sign. r²SCAN has no unique form for spins that can tilt. On 60 random magnets with small cells, in the DFT code but with smearing, older PAW data and coarser k-meshes, the spin–orbit part in its multicollinear form, which we trust less, differed from the projected form's by a median of 21%, and had the other sign for 6. In the projected form, second variation came within 10% of self-consistent runs for 56 of the 58 of those that had both."}, "notes": ["The anisotropy field is 2K/M, the magnetic hardness is √(K/μ₀M²), and the bound on the energy product is for a coercivity as large as that field.", "The anisotropy is for 0 K, and includes the dipolar energy. We haven't tested the orbital moments against measurements.", "An element's sites are numbered as they come in the structure.", "The remaining notes are on the crystal's structure and ground state.", "r²SCAN puts the magnetic metals Cr, Fe and Co too low in energy beside many of their compounds, so one that has been made can seem unstable, most of all where that element is among its competing phases.", "r²SCAN can give a metal moments that are too large, or that the real one lacks, and can choose the wrong order."], "values": {"anisotropy_constant_MJ_per_m3": 0.12, "anisotropy_energy_meV_per_magnetic_atom": 0.0081, "easy_axis": "a", "hard_axis": "b", "direction_is_clear_of_the_k_point_error": true, "anisotropy_field_T": 0.19, "magnetic_hardness_parameter": 0.24, "bound_on_the_energy_product_kJ_per_m3": 207, "spin_magnetisation_T": 1.57, "orbital_moments_μB": {"spins along a": {"Fe": 0.056, "Ni1": 0.051, "Ni2": 0.043}, "spins along c": {"Fe": 0.054, "Ni1": 0.044, "Ni2": 0.043}}}, "measured": ["Measured on FeNi2 (alloy, Fm-3m): saturation moment per atom 1.444 μB (2 K, SQUID)."], "structure": {"cell": {"a": 3.491, "b": 10.627, "c": 3.553}, "sites": [["Fe", "4c", 0, 0.0887, 0.25], ["Ni", "4c", 0, 0.4176, 0.25], ["Ni", "4c", 0, 0.7497, 0.25]], "relaxed_in": "r²SCAN", "starting_structure": "a calculated one from the Alexandria database"}, "ground_state": {"method": "r²SCAN", "program": "dft", "energy_above_hull_meV_per_atom": 21, "magnetic_order": "ferromagnetic"}, "notes_on_the_results": {"notes": ["Spin–orbit coupling is added to the collinear state by second variation. In r²SCAN the spin moments within atomic spheres are Fe 3.09, Ni1 0.81, Ni2 0.79 μB. The magnetic atoms are taken to be those of Fe, Ni1 and Ni2.", "The easiest direction is a. Spins along c cost 0.0081 meV per magnetic atom more, and along b, the hardest, 0.0148. The barrier between the first two is K = 0.118 MJ/m³, to within about 0.029 from the k-points and how they are summed.", "In meV per magnetic atom, the energy along c less that along a is made of +0.0091 from spin–orbit coupling in second variation with smearing, +0.0039 from removing the smearing and −0.0049 from the dipolar fields between the atoms (without a sample's shape). Half the change in each element's spin–orbit energy is Fe +0.0028, Ni +0.0057. That splits what two elements cause together equally between them, and would add up to the first part if second order were exact.", "Orbital moments are means over a site's atoms, projected on orthogonalised (Löwdin) atomic orbitals, in second variation, and positive where parallel to the atom's spin.", "The dipolar part is summed over the spin density of the run without spin–orbit coupling. It leaves out each atom's field on itself, taking an atom to be all the points that lie nearest to it. With touching spheres as the atoms, it would be −0.0048 meV per magnetic atom, in place of −0.0049.", "In its projected form, r²SCAN sees the spin density only along the direction that is being tested, so a tilt of the spins away from that direction has no exchange field.", "The finest k-mesh has 4,608 points. The directions' energies are summed on it by tetrahedra, which have no smearing but converge more slowly with the k-mesh. The density, the spin and orbital moments and the elements' shares have a Gaussian smearing of 0.1 eV. The PAW data and the cutoff, of 561 eV, are the defaults of the DFT code.", "The remaining notes are on the crystal's structure and ground state.", "Another structure of this formula, one from Alexandria in space group I4_1/amd, lies 5 meV per atom below the crystal."]}, "run_times": {"this_property": ["r²SCAN single point (6 atoms, 576 k-points, spin-polarised): 20 s on 4 vCPUs (Intel Xeon).", "NumPy and SciPy, dipolar sum over the spin density: 4 s on 4 vCPUs (Intel Xeon).", "r²SCAN single point with force-theorem magnetic anisotropy, continued from the converged state (6 atoms, 576 k-points, 4,608-point k-mesh for the non-self-consistent bands, spin-polarised): 2.4 min on 4 vCPUs (Intel Xeon).", "Together these used 11 vCPU-minutes."]}}